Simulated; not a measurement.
{"formula": "CH6N2OS", "space_group": "P2_1/c", "property": "orbital make-up of the electronic states", "method": {"name": "r²SCAN+rVV10, with Löwdin's projections of the states", "program": "our DFT code", "known_error": "In our tests on 61 crystals, our DFT code and VASP agreed within 0.05 eV on a centre and 1 point on a share nine times in ten, but another choice of orbitals often changes a share by 10 to 60% of itself, and typically moves a centre by 0.1 eV, or by 0.3 for an early metal's d and 0.7 for a metal's p."}, "notes": ["Our DFT code projects the states on free atoms' orbitals, made orthogonal by Löwdin's method, and our own script averages over energy, so counts and shares are approximate.", "A shell's centre is the mean energy of the middle 80% of its filled states, over all its element's atoms, and its marks are the means around their 10% and 90% points. Its count includes its share of the bonds, so a formally empty shell has one too.", "What a shell has below the lowest energy that is counted, as in the 2s bands of N, O and F, is left out, so its count can be short.", "Energies are from the valence-band top, and states are counted down to −12 eV. A shell may have gaps between its marks, so its centre is a mean and needn't be a level. Weight in a distant band can pull a mark far out, and the centre too.", "The shares of the highest filled and the lowest empty state are means over any states that are degenerate with them. Those within 0.3 eV can differ, since a flatter band nearby can outweigh that state.", "The rest of the states lies in shells that aren't named, such as most elements' outer s, or in no orbital, as between the atoms.", "The remaining notes are on the crystal's structure and ground state.", "In a crystal of molecules, the gap in r²SCAN+rVV10 was typically 35 to 45% narrower than by G₀W₀ in our tests."], "structure": {"cell": {"a": 5.945, "b": 8.855, "c": 7.856, "beta": 99.08}, "sites": [["C", "4e", 0.0514, 0.0952, 0.2146], ["H", "4e", 0.0552, 0.7177, 0.5024], ["H", "4e", 0.181, 0.5356, 0.1333], ["H", "4e", 0.233, 0.1645, 0.0298], ["H", "4e", 0.2912, 0.6305, 0.3256], ["H", "4e", 0.4382, 0.6141, 0.6369], ["H", "4e", 0.478, 0.2251, 0.4084], ["O", "4e", 0.4792, 0.6753, 0.5424], ["N", "4e", 0.0795, 0.1682, 0.0717], ["N", "4e", 0.1554, 0.5923, 0.2409], ["S", "4e", 0.2779, 0.0093, 0.3409]], "relaxed_in": "r²SCAN+rVV10", "starting_structure": "a calculated one from the Materials Project"}, "values": {"filled_shells": {"C 2p": {"electrons_per_atom": 1.9, "centre_eV": -5.79, "lower_mark_eV": -9.2, "upper_mark_eV": -3.7}, "H 1s": {"electrons_per_atom": 0.4, "centre_eV": -7.64, "lower_mark_eV": -9.8, "upper_mark_eV": -4.4}, "O 2p": {"electrons_per_atom": 5.0, "centre_eV": -4.35, "lower_mark_eV": -7.9, "upper_mark_eV": -2.0}, "N 2p": {"electrons_per_atom": 4.1, "centre_eV": -5.57, "lower_mark_eV": -9.5, "upper_mark_eV": -1.0}, "S 3p": {"electrons_per_atom": 4.5, "centre_eV": -1.05, "lower_mark_eV": -4.6, "upper_mark_eV": 0.0}}, "shares_within_0.3_eV_of_the_valence_band_top_percent": {"S 3p": 83, "N 2p": 9, "O 2p": 4, "H 1s": 2, "C 2p": 1, "the rest": 2}, "shares_within_0.3_eV_of_the_conduction_band_bottom_percent": {"C 2p": 42, "N 2p": 27, "H 1s": 9, "S 3p": 6, "O 2p": 1, "the rest": 15}, "shares_of_the_highest_filled_state_percent": {"S 3p": 87, "N 2p": 6, "O 2p": 3, "H 1s": 1, "the rest": 2}, "shares_of_the_lowest_empty_state_percent": {"C 2p": 44, "N 2p": 29, "H 1s": 7, "S 3p": 5, "O 2p": 1, "the rest": 14}}, "ground_state": {"method": "r²SCAN+rVV10", "program": "our DFT code", "energy_above_hull_meV_per_atom": 33, "magnetic_order": "none"}, "run_times": {"this_property": ["Our DFT code, r²SCAN+rVV10 single point with density of states (44 atoms, 60 k-points, 490-point k-mesh for the density of states): 46 s on 16 vCPUs (AMD EPYC)."]}}